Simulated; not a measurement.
{"formula": "Ba2RhGa", "space_group": "R3m", "property": "magnetic moments under pressure", "method": {"name": "r²SCAN+rVV10, from cells of slightly less and more volume with the shape and atoms relaxed, at 0 K", "program": "dft", "known_error": "In our tests of r²SCAN on three strongly magnetic metals, the net moment's fall with pressure was within 12% of the measured one in two of them, but three times too small in YFe₂, and in 29 crystals whose d ln m/d ln V was 1 or more, another meta-GGA found no magnetic order in half, and typically differed by a factor of two in the rest."}, "notes": ["Its molecules, chains or layers are only weakly bound to one another, so the modulus, and any slope per GPa, is rough."], "caution": "The crystal's structure or ground state is in some doubt; see the notes after the results.", "structure": {"cell": {"a": 4.381, "c": 26.197}, "sites": [["Ba", "3a", 0, 0, 0], ["Ba", "3a", 0, 0, 0.1677], ["Rh", "3a", 0, 0, 0.4168], ["Ga", "3a", 0, 0, 0.7505]], "relaxed_in": "r²SCAN+rVV10", "starting_structure": "a calculated one from the Open Quantum Materials Database"}, "values": {"log_moment_slope_with_log_volume": -7.92, "hydrostatic_bulk_modulus_GPa": 17.4}, "ground_state": {"method": "r²SCAN+rVV10", "program": "dft", "energy_above_hull_meV_per_atom": 22, "magnetic_order": "ferromagnetic", "kind_of_order_is_decided_in_this_method": false}, "notes_on_the_results": {"notes": ["With 2% less and more volume (steps of 0.02 in ln V), and the shape and atoms relaxed, in the same magnetic order, the pressure changes by +0.36 and −0.33 GPa, which is a bulk modulus of 17.4 GPa. Each 1% of volume changes a by 0.19% and c by 0.63%.", "The integral of the spin density's size, which is 0.11 μB per atom, changes by +16.16% when squeezed and by −15.52% when stretched, so d ln m/d ln V is −7.92. The net moment changes by +0.055 and −0.054 μB per formula unit.", "The remaining notes are on the crystal's structure and ground state.", "The crystal's relaxation began in space group Cm with 4 atoms in the primitive cell, and ended within 0.03 Å of the higher symmetry of space group R3m.", "The magnetic order is undecided, since no order with opposed spins was tried. DFT often gives a metal weak moments that the real one lacks, so this one's may not be real."]}, "run_times": {"this_property": ["r²SCAN+rVV10 relaxation in a fixed cell, 9 runs (4 atoms, 1,536 k-points, spin-polarised): from 84 s (1 step) to 4.4 min (4 steps) on 16 vCPUs (AMD EPYC), summing to 22 min."]}}